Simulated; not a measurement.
{"material": "amorphous Ge₁₉In₁₆As₅Se₆₀", "nominal_atomic_percent": {"As": 5.0, "Ge": 19.0, "In": 16.0, "Se": 60.0}, "how_its_cells_were_made": "A learned potential (a NEP) cooled 6 melts of about 100 atoms (starting temperature 1200 K) at 0.7 K/ps, under 0.3 GPa, and another, PET-MAD, annealed them. VASP, in r²SCAN+rVV10 without spin, then relaxed each glass's atoms and volume at 0 K. The melts were cooled under a load, which was chosen to bring six trial glasses near their measured densities. So fast a quench leaves more disorder than a real glass has, and the composition may really crystallise or unmix.", "cell": "Number 3 of 6. One cell's values scatter about the glass's.", "atoms_in_the_cell": {"As": 5, "Ge": 19, "In": 15, "Se": 59}, "structure": {"method": "A learned potential's quench, last relaxed in r²SCAN+rVV10 by our DFT code.", "cubic_cell_side_angstrom": 14.16, "positions_angstrom": {"As": [[2.12, 14.15, 3.55], [0.48, 13.22, 5.24], [6.26, 9.25, 4.95], [1.73, 5.64, 9.74], [1.65, 0.49, 6.86]], "Ge": [[12.24, 2.12, 12.55], [13.94, 6.52, 2.83], [11.89, 13.31, 5.46], [3.86, 5.48, 11.0], [12.54, 9.77, 9.57], [6.8, 7.28, 9.83], [3.96, 12.71, 9.02], [1.77, 10.56, 11.27], [9.26, 4.03, 13.79], [6.05, 7.56, 3.16], [4.84, 4.81, 7.86], [8.59, 6.94, 0.29], [12.13, 7.4, 6.99], [1.52, 3.22, 12.32], [3.07, 13.86, 12.21], [11.22, 4.12, 8.14], [8.58, 4.46, 7.89], [9.61, 9.7, 7.01], [5.34, 13.45, 13.07]], "In": [[8.31, 12.85, 4.14], [6.53, 0.96, 1.65], [9.39, 1.43, 6.06], [9.13, 10.08, 11.66], [6.07, 1.03, 7.45], [11.9, 3.37, 4.72], [2.95, 8.0, 3.43], [9.24, 0.16, 13.3], [7.85, 4.05, 3.03], [0.32, 9.06, 0.42], [6.06, 10.95, 1.15], [13.54, 12.42, 1.78], [12.41, 12.86, 12.09], [13.63, 9.85, 4.26], [10.64, 6.54, 10.63]], "Se": [[7.63, 9.49, 9.61], [9.46, 12.77, 6.4], [12.32, 4.67, 10.19], [13.03, 0.88, 10.75], [1.32, 8.46, 12.19], [11.56, 8.81, 11.59], [7.58, 10.49, 3.3], [2.01, 1.93, 5.0], [10.07, 7.38, 8.09], [3.18, 4.72, 13.13], [9.33, 4.14, 5.19], [9.82, 12.61, 11.34], [11.75, 0.49, 0.06], [0.27, 0.62, 2.18], [5.35, 3.25, 6.23], [11.73, 11.68, 3.53], [13.42, 4.23, 2.8], [3.51, 10.43, 9.62], [14.02, 11.57, 10.13], [3.78, 13.4, 6.73], [6.17, 13.36, 9.39], [1.31, 10.63, 2.33], [2.23, 11.84, 13.18], [11.1, 11.12, 8.36], [4.59, 5.96, 3.99], [1.66, 6.77, 1.38], [10.98, 0.95, 3.9], [2.55, 5.47, 7.53], [9.59, 2.77, 1.54], [0.82, 11.09, 6.17], [4.04, 9.99, 4.82], [4.97, 8.5, 1.25], [8.35, 6.77, 2.74], [12.57, 11.06, 13.95], [11.35, 8.66, 5.2], [5.24, 3.85, 9.97], [1.86, 1.22, 13.53], [10.68, 5.97, 13.8], [6.03, 6.9, 7.61], [5.55, 3.19, 2.36], [6.78, 1.2, 12.98], [12.44, 8.12, 1.89], [9.91, 2.65, 11.92], [0.7, 7.44, 4.86], [4.57, 13.24, 1.25], [8.41, 1.96, 8.49], [7.15, 5.18, 13.73], [5.05, 7.5, 11.43], [6.28, 11.33, 12.72], [8.38, 13.25, 1.49], [12.01, 2.05, 7.15], [1.43, 3.24, 9.97], [13.61, 3.85, 13.41], [12.88, 5.2, 6.66], [8.53, 9.24, 14.09], [13.87, 8.25, 8.37], [8.27, 5.5, 10.49], [6.91, 0.73, 4.8], [2.38, 0.01, 10.0]]}}, "density": {"method": "The volume that VASP's r²SCAN+rVV10 gave after the learned potential's quench.", "known_error": "It was about 4% under the measured density in 32 chalcogenide glasses and films.", "g_per_cm3": 4.76}, "thermal_conductivity": {"method": "Calculated by the harmonic theory of Allen and Feldman, in r²SCAN+rVV10 without spin, by our plane-wave PAW DFT code. That relaxed the cell's atoms again at its volume, to 0.003 eV/Å, and found its force constants by perturbation theory, at 300 eV and Γ. They were interpolated to 4×4×4 wavevectors, with the long-ranged forces of the Born charges. A mode's diffusivity sums its couplings to the others by the heat flux, and we gave that sum's delta function a Gaussian's standard deviation of 0.42 meV, which is four spacings of the lower half of the modes. The modes have Bose–Einstein statistics, and the structure is frozen at every temperature. Anharmonicity, the long free paths of sound waves, any electrons' heat and a film's interfaces are left out.", "known_error": "It usually reads low, and it failed its check on changes. For about 35 chalcogenide glasses and films at room temperature, it gave a median of about 0.75 of the measured value, and 0.6 to 1.15 for eight in ten. Most bulk selenides read about 0.7, as did Ge₂Sb₂Te₅, the best-measured film, while one laboratory's films and two Te-rich glasses mostly read high. It followed the changes among bulk Ge–Ga–Se glasses, but among like tellurides it did worse than assuming none. Other temperatures are unchecked, and many such glasses soften or crystallise below 600 K.", "cautions": ["Some of these results are doubtful; see the notes after them."], "at_300_k_w_per_m_k": 0.171, "along_x_y_and_z_at_300_k_w_per_m_k": [0.161, 0.19, 0.161], "by_temperature_w_per_m_k": {"100 K": 0.151, "150 K": 0.162, "200 K": 0.167, "250 K": 0.169, "300 K": 0.171, "400 K": 0.172, "500 K": 0.173, "600 K": 0.173}, "notes_on_the_results": {"cautions": ["In this cell, some interpolated modes away from Γ are imaginary, and are left out."]}}, "dielectric_response": {"method": "Perturbation theory in r²SCAN+rVV10 by our DFT code, on one shifted k-point, with the ions' part from the harmonic modes at Γ. One soft mode can dominate that part in a cell.", "known_error": "These weren't checked against measurements, and defect levels in a quenched cell's gap can inflate them. In 99 chalcogenide cells the electronic constant was a median 6% above that of a method in VASP, and the static one 9%.", "electronic_dielectric_constant": 7.39, "static_dielectric_constant": 15.5, "mean_born_charges_e": {"As": 0.71, "Ge": 2.4, "In": 3.09, "Se": -1.62}}, "run_times": ["r²SCAN+rVV10 relaxation, perturbation theory with a field and Allen–Feldman sums in our DFT code (98 atoms): 907 s on 16 vCPUs (AMD EPYC)."]}